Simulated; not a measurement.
{"formula": "ScIr3", "space_group": "Pm-3m", "property": "surface energy and work function", "of": {"face": "(1 1 1)", "termination": "ScIr3, with ScIr3 at 2.26 Å beneath it as cut"}, "method": {"name": "r²SCAN on a slab", "program": "dft", "known_error": "In our r²SCAN tests, work functions were 0.2 eV too low on average and up to 0.7 (37 faces of 16 crystals), and five elements' mean surface energies within 21% of measurement; compounds' are untested."}, "notes": ["The surface stress is rough: in our test on one face of a metal, it went from 0.8 to 1.9 N/m with the mesh and the thickness.", "The cut breaks 22.6 Ir–Ir (2.77 Å) and 22.6 Sc–Ir (2.77 Å) bonds per nm², for the two new faces together.", "The slab is bare and stoichiometric. A learned potential (PET-OMat) chose its cut and starting positions, from which r²SCAN relaxed it. A reconstruction may have been missed, and no other thickness was tried.", "The values leave out spin–orbit coupling."], "structure": {"cell": {"a": 3.918}, "sites": [["Sc", "1a", 0, 0, 0], ["Ir", "3c", 0, 0.5, 0.5]], "relaxed_in": "r²SCAN", "starting_structure": "a calculated one from the Materials Project", "slab": {"atoms": 28, "thickness_A": 15.8, "surface_cell": {"a": 5.54, "b": 5.54, "gamma": 60.0}}}, "values": {"surface_energy_J_per_m2": 2.21, "work_function_eV": 4.5, "tensile_surface_stress_averaged_over_directions_N_per_m": 2.8, "outer_atoms_move_out_from_slab_middle_A": {"Sc": 0.06, "Ir": -0.09}}, "ground_state": {"method": "r²SCAN", "program": "dft", "energy_above_hull_meV_per_atom": 6, "magnetic_order": "none"}, "run_times": {"this_property": ["The learned potential PET-OMat, first guess at the structure, which DFT may not use (4 atoms): 7 s on 4 vCPUs (Intel Xeon).", "The learned potential PET-OMat, screening and relaxations of candidate slabs, 3 runs (at most 112 atoms): from 28 s (1 face) to 2.0 min (8 faces) on 16 vCPUs (AMD EPYC), summing to 3.0 min.", "r²SCAN relaxation in a fixed cell (28 atoms, 49 k-points, cell with vacuum, 4 steps): 53 s on 4 vCPUs (Intel Xeon Platinum 8375C).", "r²SCAN relaxation in a fixed cell, 4 runs (cell with vacuum, 5 steps): from 19 s (16 atoms, 100 k-points) to 64 s (48 atoms, 35 k-points) on 16 vCPUs (AMD EPYC), summing to 2.9 min.", "r²SCAN single point, 7 runs: from 17 s (4 atoms, 3,332 k-points) to 54 s (8 atoms, 1,680 k-points) on 4 vCPUs, summing to 4.1 min.", "r²SCAN single point, 3 runs (cell with vacuum): from 47 s (24 atoms, 140 k-points) to 78 s (48 atoms, 70 k-points) on 16 vCPUs (AMD EPYC), summing to 2.9 min.", "Together these used 2.7 vCPU-hours.", "These runs were for 5 cuts of its faces together."]}}